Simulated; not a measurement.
{"formula": "Mg2Au2In", "space_group": "P4/mbm", "property": "relaxed structure and formation energy", "method": {"name": "r²SCAN", "program": "dft", "known_error": "On alloys and other crystals with few anions or none in our tests, it missed measured formation enthalpies by 0.05 eV per atom and volumes by 1.5% on average. Its competing phases and elements may have used any of our builds. Put on one zero, their energies agreed within 0.13 meV per atom in nine of ten, but about one magnetic run in fifty ended in another state."}, "notes": ["A learned potential took the relaxation's first steps, and DFT finished it. No distortion of lower symmetry was looked for, except any that an order of spins or orbitals brings, so the crystal may be unstable against one.", "The values with spin–orbit coupling rest on a further run, with no atom moved. All the others leave it out.", "The hull is built from a list of measured and predicted phases of these elements, in the same method. Most of those were relaxed by a learned potential and then loosely by DFT, which in a few left the potential's cell as it was.", "In our tests the cohesive energies of 22 transition metals missed by 0.4 eV per atom on average, and a compound carries its elements' errors in proportion.", "The states at the Fermi level are averaged over about 0.1 eV.", "The formation energy is relative to hcp Mg, fcc Au and tetragonal In."], "structure": {"cell": {"a": 7.503, "c": 3.46}, "sites": [["Mg", "4g", 0.1569, 0.6569, 0], ["Au", "4h", 0.3612, 0.8612, 0.5], ["In", "2b", 0, 0, 0.5]], "relaxed_in": "r²SCAN", "before_relaxation": {"source": "a calculated one from the Alexandria database", "space_group": "P4/mbm", "cell": {"a": 7.698, "c": 3.373}, "sites": [["Mg", "4g", 0.1572, 0.6572, 0], ["Au", "4h", 0.3612, 0.8612, 0.5], ["In", "2b", 0, 0, 0.5]]}}, "values": {"formation_energy_eV_per_atom": -0.492, "energy_above_hull_meV_per_atom": 30, "cohesive_energy_eV_per_atom": 3.03, "band_gap_eV": 0.0, "states_at_fermi_level_per_eV_per_atom": 0.27, "unenhanced_sommerfeld_coefficient_mJ_per_K2_per_mol_of_atoms": 0.63, "density_g_per_cm3": 9.5, "volume_Å3_per_atom": 19.48, "magnetic_order": "none", "formation_energy_with_spin_orbit_eV_per_atom": -0.502, "band_gap_with_spin_orbit_eV": 0.0, "states_at_fermi_level_with_spin_orbit_per_eV_per_atom": 0.27, "dimensions_of_bonding": 3, "is_polar": false, "nearest_neighbours_Å": {"Mg–Au": 2.77, "Au–In": 2.9}, "neighbours": {"Mg": "6 Au (2 at 2.77 and 4 at 2.82 Å), 4 In at 3.32 Å and 1 Mg at 3.33 Å", "Au": "6 Mg (2 at 2.77 and 4 at 2.82 Å), 2 In at 2.90 Å and 1 Au at 2.95 Å", "In": "4 Au at 2.90 Å, 8 Mg at 3.32 Å and 2 In at 3.46 Å"}, "lowest_mixture_of_other_formulas": [{"formula": "MgAuIn", "space_group": "F-43m", "share_of_atoms": 0.6, "formation_energy_eV_per_atom": -0.464, "structure_is_from": "Alexandria"}, {"formula": "MgAu", "space_group": "Pm-3m", "share_of_atoms": 0.4, "formation_energy_eV_per_atom": -0.61, "structure_is_from": "the Materials Project"}], "energy_above_that_mixture_meV_per_atom": 30}, "notes_on_the_results": {"notes": ["Another structure of this formula, one built by analogy with a form of Sc₂Au₂In, in space group P4_2/mnm, lies 6 meV per atom below the crystal. That structure has a formation energy of −0.498 eV per atom and 19.4 Å³ per atom, and is listed with 20 atoms in its primitive cell. On its own mesh of k-points, that structure's gap is zero in r²SCAN.", "The relaxed crystal is itself among the listed phases, one from Alexandria.", "No lower state came from starting with parallel spins."]}, "run_times": {"relaxation_and_ground_state": ["The learned potential PET-MAD, first guess at the structure, which DFT may not use (10 atoms): 11 s on 4 vCPUs (AMD EPYC).", "r²SCAN single point, 5 runs (10 atoms): from 9 s (160 k-points, light settings) to 18 s (448 k-points) on 4 vCPUs (AMD EPYC), summing to 69 s.", "r²SCAN relaxation (10 atoms, 192 k-points, 13 steps): 44 s on 4 vCPUs (AMD EPYC).", "r²SCAN single point with band energies (10 atoms, 216 k-points, bands at 138 k-points): 9 s on 16 vCPUs (AMD EPYC).", "r²SCAN single point with density of states (10 atoms, 108 k-points, 864-point k-mesh for the density of states): 14 s on 4 vCPUs (AMD EPYC).", "r²SCAN+SOC single point with density of states (10 atoms, 108 k-points, 864-point k-mesh for the density of states): 11 s on 16 vCPUs (AMD EPYC).", "Together these used 15 vCPU-minutes."]}}